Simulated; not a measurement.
{"formula": "TlMn2Cl5", "space_group": "Cmcm", "property": "refractive index and optical absorption", "method": {"name": "r²SCAN+U+rVV10 by independent particles, moved to HSE06's gap, without excitons, local fields, phonons or spin–orbit coupling", "program": "dft", "known_error": "We have no test on magnets, and in our tests on 54 other crystals with direct gaps over 1.2 eV, it missed the refractive index measured below the gap by 3% on average."}, "notes": ["In a magnet one shift for all transitions is crude, and those within an ion's own shell, which colour many such crystals, are missing. If p, d or f levels of Tl form a band edge, spin–orbit coupling mixes them, which can brighten a weak or forbidden transition, though not one that parity forbids.", "Spin–orbit coupling, which is left out, narrows the band gap by an estimated 0.06 eV, and may move the onsets by as much.", "The onsets share the error of HSE06's gap. In our tests on 44 magnetic insulators of 3d metals, HSE06 missed the measured gap, mostly an edge of absorption, by 0.7 eV on average, and was usually too wide.", "The remaining notes are on the crystal's structure and ground state.", "In our tests on five chlorides and bromides, the gap in r²SCAN with a U was up to 1.5 eV too narrow.", "r²SCAN+U+rVV10 can choose the wrong magnetic order, or give one to a crystal that really has none."], "values": {"refractive_index_at_long_wavelengths": 1.92, "electronic_permittivity": 3.69, "refractive_index_at_589_nm": 1.96, "refractive_index_at_589_nm_by_polarisation": {"along a": 1.98, "along b": 1.95, "along c": 1.97}, "birefringence_at_long_wavelengths": 0.027, "birefringence_at_589_nm": 0.03, "abbe_number": 31, "onset_of_direct_absorption_at_1_per_μm_eV": 5.06, "onset_above_band_gap_eV": 0.16, "onset_of_direct_absorption_at_10_per_μm_eV": 5.4, "direct_absorption_at_589_nm_per_μm": 0, "efficiency_of_an_ideal_solar_cell_0.5_μm_thick_by_direct_absorption_percent": 0.0}, "structure": {"cell": {"a": 5.232, "b": 11.632, "c": 12.709}, "sites": [["Tl", "4c", 0, 0.0124, 0.25], ["Mn", "8f", 0, 0.3525, 0.0594], ["Cl", "4c", 0, 0.2838, 0.25], ["Cl", "8f", 0, 0.1609, 0.5348], ["Cl", "8f", 0, 0.4456, 0.6193]], "relaxed_in": "r²SCAN+U+rVV10 (U = 1.7 eV on Mn)", "starting_structure": "a calculated one from the Alexandria database"}, "ground_state": {"method": "r²SCAN+U+rVV10", "program": "dft", "energy_above_hull_meV_per_atom": 36, "magnetic_order": "antiferromagnetic"}, "notes_on_the_results": {"notes": ["Every transition is moved up by 0.77 eV, which makes the least direct gap 5.00 eV, as in HSE06. The band gap in HSE06 is 4.90 eV, and without phonons nothing is absorbed between the two.", "The transition across r²SCAN+U+rVV10's least direct gap is weak: its Kane energy 2|p|²/m is 0.01 eV, as a mean over polarisations (0.03 along a, 0.00 along b and 0.01 along c). The first transition at that point whose mean Kane energy is 1 eV or more lies 1.23 eV higher.", "The polarisations' onsets lie close together: their spread, from where one reaches 1 per μm to where all do, is 0.02 eV.", "Up to 12 eV, the mean ε₂, smoothed by 0.1 eV, has peaks of 6.3 at 7.2 eV and 4.0 at 9.2 eV."]}, "run_times": {"this_property": ["HSE06 single point with band energies (32 atoms, 6 k-points, bands at 9 k-points, spin-polarised): 2.5 min on 16 vCPUs (Intel Xeon).", "r²SCAN+U+rVV10 single point with independent-particle optics (32 atoms, 72 k-points, 337 bands, k·p interpolation between the k-points, spin-polarised): 5.1 min on 16 vCPUs (Intel Xeon).", "r²SCAN+U+rVV10 single point with independent-particle optics (32 atoms, 72 k-points, 1 k-point for the optics, 111 empty bands, spin-polarised): 1.8 min on 16 vCPUs (Intel Xeon).", "Together these used 2.5 vCPU-hours."]}}